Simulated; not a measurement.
{"formula": "Hf3ZrMn2", "space_group": "P4/mmm", "property": "altermagnetism and spin splitting", "method": {"name": "r²SCAN", "program": "dft", "known_error": "Its classing of a given order agreed with a second analysis for all 137 antiferromagnets in our tests, so it is as sure as the calculated order and structure."}, "notes": ["The values leave out spin–orbit coupling.", "The remaining notes are on the crystal's structure and ground state.", "r²SCAN can give a metal moments that are too large, or that the real one lacks, and can choose the wrong order.", "r²SCAN's large moments on Mn made several metals' volumes over 5% too large in our tests."], "caution": "The crystal's structure or ground state is in some doubt; see the notes after the results.", "values": {"is_altermagnet": false, "largest_spin_moment_within_a_sphere_μB": 3.55}, "structure": {"cell": {"a": 3.108, "c": 12.236}, "sites": [["Hf", "1a", 0, 0, 0], ["Hf", "2g", 0, 0, 0.3108], ["Zr", "1d", 0.5, 0.5, 0.5], ["Mn", "2h", 0.5, 0.5, 0.1535]], "relaxed_in": "r²SCAN", "starting_structure": "a calculated one from the Alexandria database"}, "ground_state": {"method": "r²SCAN", "program": "dft", "energy_above_hull_meV_per_atom": 114, "magnetic_order": "antiferromagnetic"}, "notes_on_the_results": {"notes": ["In the calculated order, spins are parallel out to 3.11 Å, and opposed in all of the Mn–Mn pairs at 3.76 Å and in none at 4.39 Å. The real crystal's pattern can be another.", "It isn't an altermagnet, since an inversion takes one spin's atoms to the other's, which makes the two spins' bands the same at every k-point. None of the orders that were searched is one.", "The remaining notes are on the crystal's structure and ground state.", "Against the structure on which the magnetic orders were first compared, the lowest one's relaxation strains the crystal by up to 5.8% and shifts atoms by up to 0.05 Å."]}}